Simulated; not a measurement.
{"formula": "Na2ZrTeSe2", "space_group": "C2/m", "property": "effective masses", "method": {"name": "r²SCAN+rVV10 without spin–orbit coupling or phonons, as the bare bands' conductivity masses, averaged over each edge's carriers at 300 K", "program": "The DFT code and BoltzTraP2 26.3.1", "known_error": "In our tests against HSE06 with spin–orbit coupling, r²SCAN's mean masses were 8% off for the electrons of 12 semiconductors and 13% off for the holes of nine, which were mostly too light."}, "notes": ["A carrier's mass is the harmonic mean over directions.", "The distance to the next band is the least at one k-point, among the states within 0.1 eV of the edge.", "Spin–orbit coupling on its heavy atoms can change the masses markedly.", "Coordinates of k are in the reciprocal axes of the conventional cell.", "The remaining notes are on the crystal's structure and ground state.", "The gap in r²SCAN+rVV10 is typically 20 to 30% too narrow, by our tests.", "With spin–orbit coupling a gap in r²SCAN+rVV10 is usually too narrow, so it needn't be nearer the real one than the gap without."], "structure": {"cell": {"a": 7.047, "b": 12.486, "c": 7.459, "beta": 109.27}, "sites": [["Na", "2a", 0, 0, 0], ["Na", "2d", 0, 0.5, 0.5], ["Na", "4g", 0, 0.331, 0], ["Zr", "4h", 0, 0.1801, 0.5], ["Te", "4i", 0.2259, 0, 0.7325], ["Se", "8j", 0.2421, 0.1799, 0.2801]], "relaxed_in": "r²SCAN+rVV10", "starting_structure": "a calculated one, made by putting other elements into a structure from the Materials Project or the Crystallography Open Database and relaxing it with the learned potential PET-OMat"}, "values": {"electron_mass_mₑ": 1.0, "electron_masses_by_direction_mₑ": {"along a": 0.53, "normal to the ab plane": 1.4, "along b": 2.5}, "electron_density_of_states_mass_mₑ": 2.9, "effective_density_of_conduction_states_at_300_K_per_cm3": 1.3e+20, "conduction_bottom_at": "near k = (0.54, 0.3, −0.35)", "distance_to_the_next_conduction_band_eV": 0.06, "hole_mass_mₑ": 0.52, "hole_masses_by_direction_mₑ": {"at 17° from the normal to the bc plane": 0.28, "along b": 0.87, "at 17° from c": 0.91}, "hole_density_of_states_mass_mₑ": 0.55, "effective_density_of_valence_states_at_300_K_per_cm3": 1e+19, "valence_top_at": "Γ", "distance_to_the_next_valence_band_eV": 0.17}, "ground_state": {"method": "r²SCAN+rVV10", "program": "dft", "energy_above_hull_meV_per_atom": 16, "magnetic_order": "none"}, "run_times": {"this_property": ["r²SCAN+rVV10 single point with band energies, 6 runs (12 atoms, 40 k-points): from 11 s (bands at 55 k-points) to 23 s (bands at 320 k-points) on 16 vCPUs (Intel Xeon), summing to 1.8 min.", "r²SCAN+rVV10 single point with band energies (12 atoms, 40 k-points, bands at 1 k-point): 10 s on 4 vCPUs (Intel Xeon).", "BoltzTraP2, band interpolation and Boltzmann transport (12 atoms, 6 bands, 654 irreducible k-points): 33 s on 4 vCPUs (AMD EPYC).", "Together these used 32 vCPU-minutes."]}}